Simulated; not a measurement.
{"formula": "YCuIn", "space_group": "P6_3/mmc", "property": "electric field gradients and quadrupole couplings", "method": {"name": "r²SCAN", "program": "dft", "known_error": "In our tests on 74 crystals, 83 quadrupole couplings of various elements lay typically 10% from the measured ones, and within 25% four times in five, though small ones can be far off."}, "notes": ["The gradients are for atoms at rest. Vzz is the tensor's principal value of largest size. A coupling is the size of eQVzz/h, for the isotope's tabulated quadrupole moment Q (Stone, IAEA, INDC(NDS)-0833, 2021).", "Spin–orbit coupling is left out, which can move the gradients at and beside In. In our tests it moved some heavy elements' by next to nothing, and Bi's in Bi₂Se₃ by over half."], "caution": "Some of these results are doubtful; see the notes after them.", "values": {"sites": {"Y": {"Vzz_1e21_V_per_m2": -2.3, "asymmetry": 0.0}, "Cu": {"Vzz_1e21_V_per_m2": 4.82, "asymmetry": 0.0, "Vzz_axis": "along c", "isotope": "63Cu", "quadrupole_coupling_size_MHz": 25.6, "highest_NQR_line_MHz": 12.8}, "In": {"Vzz_1e21_V_per_m2": 20.2, "asymmetry": 0.0, "isotope": "115In", "quadrupole_coupling_size_MHz": 378, "highest_NQR_line_MHz": 63.0}}}, "structure": {"cell": {"a": 4.581, "c": 7.115}, "sites": [["Y", "2a", 0, 0, 0], ["Cu", "2c", "1/3", "2/3", 0.25], ["In", "2d", "1/3", "2/3", 0.75]], "relaxed_in": "r²SCAN", "starting_structure": "a calculated one from the Open Quantum Materials Database"}, "ground_state": {"method": "r²SCAN", "program": "dft", "energy_above_hull_meV_per_atom": 56, "magnetic_order": "none"}, "notes_on_the_results": {"notes": ["By Löwdin's projections, Cu's d orbitals hold 9.71 electrons, and dxy + dx²−y² − (dxz + dyz)/2 − dz² is −0.03, with z along the axis of Vzz. These counts move charge from anions to cations, so they compare only between sites with like neighbours, and to about 0.03 electron. A positive imbalance makes Vzz more positive, but uneven p orbitals, which aren't counted, often outweigh it.", "At Y and In, a coarser mesh of k-points may change the gradient by up to a quarter, or by 0.04 × 10²¹ V/m² where it is small.", "The remaining notes are on the crystal's structure and ground state.", "The crystal lies 56 meV per atom above another structure of this formula, one from the Materials Project in space group P-62m."]}, "run_times": {"this_property": ["r²SCAN single point with electric field gradients (6 atoms, 3,888 k-points): 7 s on 16 vCPUs (AMD EPYC).", "r²SCAN single point with electric field gradients (6 atoms, 1,764 k-points): 10 s on 4 vCPUs (AMD EPYC).", "r²SCAN single point (6 atoms, 847 k-points): 9 s on 4 vCPUs (AMD EPYC).", "Together these used 3.1 vCPU-minutes."]}}